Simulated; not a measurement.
{"formula": "Sn2P2S6", "space_group": "P2_1/c", "property": "electronic permittivity and Born charges", "method": {"name": "HSE06 perturbation theory, with the ions held, on the structure from r²SCAN", "program": "dft", "known_error": "In our tests of HSE06 on 19 crystals without moments, the electronic permittivity was typically 2% from the measured one, and at worst 35% too low."}, "notes": ["Those differ slightly, which adds to the error of any difference between the runs, and can by itself fail a check.", "The indices and the reflectance, at normal incidence, hold well below the gap and above the vibrations, and the polarisability is by Clausius and Mossotti's relation. A single permittivity is a mean over directions, and the single index and the reflectance follow from the mean electronic permittivity. The principal indices are listed lowest first, and the birefringence is their spread.", "Tensors have x along a and y in the plane of a and b, and a Born tensor is that of the atom at its site's listed position, with a row for each direction of the field. An element's sites are numbered in the structure's order.", "The structure's stability wasn't tested in HSE06.", "The values leave out spin–orbit coupling.", "The remaining notes are on the crystal's structure and ground state.", "A real form can lie above another if it is made at high pressure or temperature. DFT can also misrank two forms, as r²SCAN puts rutile above anatase, and hcp Co above bcc.", "The gap in r²SCAN is typically 20 to 30% too narrow, by our tests."], "caution": "Some of these results are doubtful; see the notes after them.", "values": {"electronic_permittivity": 6.76, "refractive_index": 2.6, "principal_refractive_indices": [2.483, 2.596, 2.716], "birefringence": 0.233, "reflectance_below_the_gap": 0.198, "electronic_polarisability_Å3_per_formula_unit": 37.8, "electronic_permittivity_tensor": [[7.38, 0, 0.02], [0, 6.17, 0], [0.02, 0, 6.74]], "born_charges_e": [{"site": "Sn", "mean": 3.72, "tensor": [[4.15, -0.14, -0.11], [-0.08, 3.21, -0.72], [-0.14, -0.88, 3.79]]}, {"site": "P", "mean": 2.12, "tensor": [[2.82, -0.85, -0.32], [-0.8, 1.56, -1.09], [-0.12, 0.02, 1.97]]}, {"site": "S1", "mean": -1.84, "tensor": [[-2.54, 0.34, 0.99], [0.56, -1.64, 0.1], [0.81, -0.13, -1.34]]}, {"site": "S2", "mean": -2.08, "tensor": [[-2.76, 0.08, -0.55], [-0.09, -0.99, -0.25], [-0.6, -0.13, -2.5]]}, {"site": "S3", "mean": -1.91, "tensor": [[-1.68, 0.53, 0], [0.52, -2.14, -0.99], [0.04, -0.99, -1.92]]}]}, "measured": ["Measured on Sn2P2S6 (Pc): refractive index 2.8 (single crystal, at 1313 nm)."], "structure": {"cell": {"a": 6.575, "b": 7.657, "c": 11.508, "beta": 123.83}, "sites": [["Sn", "4e", 0.2397, 0.1491, 0.2832], ["P", "4e", 0.1243, 0.605, 0.0711], ["S", "4e", 0.097, 0.2024, 0.94], ["S", "4e", 0.2986, 0.6871, 0.9792], ["S", "4e", 0.3538, 0.0008, 0.7625]], "relaxed_in": "r²SCAN", "starting_structure": "a calculated one from the Materials Project"}, "ground_state": {"method": "r²SCAN", "program": "dft", "energy_above_hull_meV_per_atom": 7, "magnetic_order": "none"}, "notes_on_the_results": {"notes": ["The field's k-mesh was a little too coarse. So HSE06's response is corrected by two thirds of the change that r²SCAN shows from that mesh to a converged one, since HSE06's electronic permittivity changed by about that share in our tests. Uncorrected, the mean electronic permittivity is 6.71.", "The remaining notes are on the crystal's structure and ground state.", "The crystal lies 7 meV per atom above another structure of this formula, a measured one (COD 7222638) in space group Pc."]}, "run_times": {"this_property": ["HSE06 single point (20 atoms, 12 k-points): 20 s on 16 vCPUs (AMD EPYC).", "HSE06 DFPT permittivity and Born charges with their ground state, 2 runs (20 atoms): 14 min (12 k-points) and 35 min (36 k-points) on 32 vCPUs (AMD EPYC).", "r²SCAN DFPT permittivity and Born charges with their ground state, 2 runs (20 atoms): 55 s (12 k-points) and 2.7 min (36 k-points) on 16 vCPUs (AMD EPYC).", "r²SCAN DFPT permittivity and Born charges with their ground state (20 atoms, 36 k-points, further k-points of its own for the field's response): 47 s on 16 vCPUs (AMD EPYC).", "Together these used 28 vCPU-hours."]}}